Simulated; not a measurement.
{"formula": "Ta2C", "space_group": "P-3m1", "property": "relaxed structure and ground state", "method": {"name": "vdW-DF2", "program": "VASP 6.6.1", "in_general": "The crystal is relaxed with density functional theory in VASP, a plane-wave PAW code, using vdW-DF2, a nonlocal van der Waals functional, with spin. DFT starts from a learned potential's guess (PET-MAD or PET-OMat) where that lies near the starting structure, and from the starting structure too where the guess goes far. A few collinear magnetic orders are tried wherever a moment survives, and the relaxation keeps the starting symmetry unless such an order lowers it. All this is at 0 K, for perfectly ordered crystals, without zero-point energy, spin–orbit coupling or a Hubbard U. VASP gives the energies, forces and stresses, and our own optimiser moves the atoms and the cell, with the stress corrected for the finite cutoff."}, "structure": {"cell": {"a": 3.174, "c": 5.034}, "sites": [["Ta", "2d", "1/3", "2/3", 0.255], ["C", "1a", 0, 0, 0]], "relaxed_in": "vdW-DF2", "starting_structure": "a measured one from the Crystallography Open Database", "before_relaxation": {"space_group": "P-3m1", "cell": {"a": 3.106, "c": 4.946}, "sites": [["Ta", "2d", "1/3", "2/3", 0.252], ["C", "1a", 0, 0, 0]]}}, "values": {"volume_Å3_per_atom": 14.64, "density_g_per_cm3": 14.14, "formation_energy_eV_per_atom": -0.477, "band_gap_eV": 0.0, "magnetic_order": "none"}, "measured": ["Measured at an unlisted temperature: a = 3.106 Å and c = 4.946 Å (Zeitschrift für Kristallographie - New Crystal Structures 216, 329, 2001; COD 8101059). The relaxed volume is 6.3% larger. In the measured cell, the relaxed fractional coordinates put every atom within 0.02 Å of its measured place."], "notes_on_the_results": {"notes": ["Relaxed Ta₂C: space group P-3m1, 3 atoms in the primitive cell, 14.64 Å³ per atom, 14.14 g/cm³", "Neighbours: Ta has 3 C at 2.24 Å and 12 Ta (3 at 3.07, 3 at 3.15 and 6 at 3.17 Å). C has 6 Ta at 2.24 Å [CTa₆ octahedron].", "Formation energy: −0.477 eV per atom, from bcc Ta (space group Im-3m) and graphite (space group P6_3/mmc).", "Magnetism: no moments. No lower state came from starting with parallel spins.", "Band gap (vdW-DF2): none, so it is a metal. Its electrons could fill whole bands, but these overlap the next by at least 0.71 eV. The density of states at the Fermi level, averaged over about 0.1 eV, is 0.24 per eV per atom."]}, "run_times": {"this_calculation": ["VASP, vdW-DF2 single point, 3 runs (3 atoms, light settings): from 21 s (144 k-points, spin-polarised) to 32 s (700 k-points, spin-polarised) on 16 vCPUs (AMD EPYC), summing to 74 s.", "The learned potential PET-OMat, finite-difference Hessian to precondition DFT's relaxation, 2 runs (3 atoms): 11 s each on 4 vCPUs.", "VASP, vdW-DF2 relaxation, 2 runs (3 atoms): 50 s (450 k-points, 4 steps) and 2.2 min (3,087 k-points, 3 steps) on 16 vCPUs (AMD EPYC).", "VASP, vdW-DF2 single point with band energies (3 atoms, 1,176 k-points, bands at 323 k-points): 38 s on 16 vCPUs (AMD EPYC).", "Together these used 80 vCPU-minutes."]}}